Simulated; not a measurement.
{"formula": "Zr2Co3Ni4", "space_group": "Fmmm", "property": "electric field gradients and quadrupole couplings", "method": {"name": "r²SCAN", "program": "our DFT code", "known_error": "In our tests on 74 crystals, none a known magnet or with a U, 83 quadrupole couplings lay typically 10% from the measured ones, but small ones can be far off, and in four salts with nearly degenerate d orbitals Fe's Mössbauer splittings were mostly 1.6 to 3 times too large."}, "notes": ["The gradients are for atoms at rest. Vzz is the tensor's principal value of largest size. A coupling is the size of eQVzz/h, for the isotope's tabulated quadrupole moment Q (Stone, IAEA, INDC(NDS)-0833, 2021). A site's number counts its element's sites in the structure's order.", "The gradient at Ni is less sure than the known error says. In our repeats of gradients over 0.3 × 10²¹ V/m² that passed our other checks, our DFT code's and VASP's sizes differed by over a quarter at 17 of 48 sites of Ni and 12 of 44 of Ir, against 4% of all others.", "The gradients are those of the magnetic state, whose order, uneven filling of the orbitals or slight distortion can give a site a gradient or an asymmetry that the structure's symmetry forbids. Where it makes a site's atoms differ, the largest is given. An NQR line leaves out the hyperfine field of that order, which would split it.", "The remaining notes are on the crystal's structure and ground state.", "r²SCAN puts the magnetic metals Cr, Fe and Co too low in energy beside many of their compounds, so one that has been made can seem unstable, most of all where that element is among its competing phases.", "r²SCAN can give a metal moments that are too large, or that the real one lacks, and can choose the wrong order."], "caution": "Some of these results are doubtful; see the notes after them.", "values": {"sites": {"Zr": {"Vzz_1e21_V_per_m2": 3.73, "asymmetry": 0.31, "isotope": "91Zr", "quadrupole_coupling_size_MHz": 15.9, "highest_NQR_line_MHz": 4.67}, "Co1": {"Vzz_1e21_V_per_m2": 1.22, "asymmetry": 0.45, "Vzz_axis": "along a", "isotope": "59Co", "quadrupole_coupling_size_MHz": 12.4, "highest_NQR_line_MHz": 2.61}, "Co2": {"Vzz_1e21_V_per_m2": 0.86, "asymmetry": 0.73, "Vzz_axis": "along b", "isotope": "59Co", "quadrupole_coupling_size_MHz": 8.73, "highest_NQR_line_MHz": 1.76}, "Ni": {"Vzz_1e21_V_per_m2": 2.52, "asymmetry": 0.54, "isotope": "61Ni", "quadrupole_coupling_size_MHz": 9.89, "highest_NQR_line_MHz": 5.18}}}, "structure": {"cell": {"a": 4.593, "b": 8.238, "c": 12.201}, "sites": [["Zr", "8i", 0, 0, 0.3629], ["Co", "4a", 0, 0, 0], ["Co", "8e", 0.25, 0.25, 0], ["Ni", "16m", 0, 0.166, 0.1722]], "relaxed_in": "r²SCAN", "starting_structure": "a calculated one from the Alexandria database"}, "ground_state": {"method": "r²SCAN", "program": "our DFT code", "energy_above_hull_meV_per_atom": 14, "magnetic_order": "ferromagnetic", "kind_of_order_is_decided_in_this_method": false}, "notes_on_the_results": {"notes": ["By Löwdin's projections, Co1's d orbitals hold 7.81 electrons, and dxy + dx²−y² − (dxz + dyz)/2 − dz² is −0.10, with z along the axis of Vzz; Co2's d orbitals hold 7.78 electrons, and dxy + dx²−y² − (dxz + dyz)/2 − dz² is −0.02, with z along the axis of Vzz. These counts move charge from anions to cations, so they compare only between sites with like neighbours, and to about 0.03 electron. A positive imbalance makes Vzz more positive, but uneven p orbitals, which aren't counted, often outweigh it.", "At Zr and Ni, a coarser mesh of k-points may change the gradient by up to a quarter, or by 0.04 × 10²¹ V/m² where it is small.", "The remaining notes are on the crystal's structure and ground state.", "The magnetic order is undecided, since the lowest states are too close to rank with confidence."]}, "run_times": {"this_property": ["Our DFT code, r²SCAN single point with electric field gradients, 2 runs (9 atoms, spin-polarised): 1.8 min (1,620 k-points) and 3.3 min (3,600 k-points) on 16 vCPUs (AMD EPYC).", "Our DFT code, r²SCAN single point (9 atoms, 768 k-points, spin-polarised): 62 s on 16 vCPUs (AMD EPYC).", "Together these used 97 vCPU-minutes."]}}